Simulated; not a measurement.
{"series": "A film of polar (Pca2₁) Hf₀.₅Zr₀.₅O₂ (001), 8 cation planes thick, at the polar bulk's lattice, between two like electrodes, with Y in place of all the outermost cations and 1/2 O removed for each outermost cation at the top face", "what_changes": "both electrodes", "about": "These values are gathered from the members' own records, and the series may have further members that aren't given here. A pair of members is compared in the methods that have both. The methods disagree on it if two put it in opposite orders, each by more than any stated margin, and it's otherwise too close to tell if one is within that margin. Signs are counted likewise. A percentage is null where the mean size is within the margin. Agreement between methods doesn't show that they're right.", "quantities": [{"quantity": "the electron barrier at the top electrode, with the polarisation pointing towards it, with HSE06's band edges, in eV", "methods_and_checks": ["Each is a shorted, periodic stack at 0 K, relaxed in r²SCAN+rVV10 in VASP from one domain, with interfaces that the learned potential PET-MAD proposed. The other methods are single points on that structure. The electrodes are strained onto the film, by amounts and in cells that can differ between members. An alloy is one ordered arrangement. A stack with an electrode of pure Fe, Co or Ni has collinear spin, and any other has no spin, even if it's magnetic. A barrier is the distance from the Fermi level to the film's band edge, extrapolated to its outermost cations along the straight line of the electrostatic potential at its middle's atoms, whose slope is the field. In a polar (001) fluorite that line is fitted with a tail from each face, which falls to 31% a plane, so its field is the one that the middle would have without the faces' distortions. The values with HSE06's edges are r²SCAN+rVV10's, moved by HSE06's shift of the edge in the film's bulk, so for one bulk their changes are r²SCAN+rVV10's own. These ideal interfaces miss our marks against measured ones, which are rough, oxidised and full of defects. Our 52 barriers with HSE06's edges are a mean of 0.6 eV (28%) off, counting three that we couldn't calculate as wholly wrong, and their changes between electrodes 0.47 eV (94%), with 71% of signs right. In GaN the Fermi level always came out too near the valence band, by up to 1.2 eV. In our own tests, HSE06 in the whole stack differed from its edges alone by a mean of 0.15 eV, and by up to 0.7 (25%). An electrode twice as thick moved two stacks' barriers by up to 0.07 eV (3%), and Quantum ESPRESSO matched VASP's PBEsol barriers to a mean of 0.01 eV (under 1%). Faces of nearly the same energy can have very different barriers, and the search can miss a lower one. Between HfO₂, Hf₀.₅Zr₀.₅O₂ and ZrO₂ on one electrode, beyond the usual shift between those films, 30% of the barriers differed by over 0.25 eV (14% of their mean), and the worst by 2.5 eV, which can reverse the change on switching. So such a difference may come from the face that was found, and not from the film or electrode."], "members": [{"member": "Mo(110)", "note": "Its cell has 79 Å², with an electrode strained by up to 3%. The film is reconstructed at the face that the polarisation points towards, which can move a barrier by several tenths of an eV.", "HSE06's edges on r²SCAN+rVV10's line-up": 1.29}, {"member": "Ti-ended TiN(111)", "note": "Its cell has 79 Å², with an electrode strained by up to 1%. The film is reconstructed at both faces, which can move a barrier by several tenths of an eV. It has doubts on spin.", "HSE06's edges on r²SCAN+rVV10's line-up": 0.94}, {"member": "W(110)", "note": "Its cell has 79 Å², with an electrode strained by up to 2%. The film is reconstructed at both faces, which can move a barrier by several tenths of an eV.", "HSE06's edges on r²SCAN+rVV10's line-up": 1.46}]}, {"quantity": "the electron barrier at the top electrode, with the polarisation pointing towards it, in eV", "methods_and_checks": ["Each is a shorted, periodic stack at 0 K, relaxed in r²SCAN+rVV10 in VASP from one domain, with interfaces that the learned potential PET-MAD proposed. The other methods are single points on that structure. The electrodes are strained onto the film, by amounts and in cells that can differ between members. An alloy is one ordered arrangement. A stack with an electrode of pure Fe, Co or Ni has collinear spin, and any other has no spin, even if it's magnetic. A barrier is the distance from the Fermi level to the film's band edge, extrapolated to its outermost cations along the straight line of the electrostatic potential at its middle's atoms, whose slope is the field. In a polar (001) fluorite that line is fitted with a tail from each face, which falls to 31% a plane, so its field is the one that the middle would have without the faces' distortions. These ideal interfaces miss our marks against measured ones, which are rough, oxidised and full of defects. Our 52 barriers with HSE06's edges are a mean of 0.6 eV (28%) off, counting three that we couldn't calculate as wholly wrong, and their changes between electrodes 0.47 eV (94%), with 71% of signs right. In GaN the Fermi level always came out too near the valence band, by up to 1.2 eV. In our own tests, HSE06 in the whole stack differed from its edges alone by a mean of 0.15 eV, and by up to 0.7 (25%). An electrode twice as thick moved two stacks' barriers by up to 0.07 eV (3%), and Quantum ESPRESSO matched VASP's PBEsol barriers to a mean of 0.01 eV (under 1%). Faces of nearly the same energy can have very different barriers, and the search can miss a lower one. Between HfO₂, Hf₀.₅Zr₀.₅O₂ and ZrO₂ on one electrode, beyond the usual shift between those films, 30% of the barriers differed by over 0.25 eV (14% of their mean), and the worst by 2.5 eV, which can reverse the change on switching. So such a difference may come from the face that was found, and not from the film or electrode."], "members": [{"member": "Mo(110)", "note": "Its cell has 79 Å², with an electrode strained by up to 3%. The film is reconstructed at the face that the polarisation points towards, which can move a barrier by several tenths of an eV.", "r²SCAN+rVV10": 0.87, "PBEsol": 0.72, "RPBE": 0.77, "TASK": 1.06}, {"member": "Ti-ended TiN(111)", "note": "Its cell has 79 Å², with an electrode strained by up to 1%. The film is reconstructed at both faces, which can move a barrier by several tenths of an eV. It has doubts on spin.", "r²SCAN+rVV10": 0.51, "PBEsol": 0.45, "LDA": 0.41, "RPBE": 0.47, "TASK": 0.59}, {"member": "W(110)", "note": "Its cell has 79 Å², with an electrode strained by up to 2%. The film is reconstructed at both faces, which can move a barrier by several tenths of an eV.", "r²SCAN+rVV10": 1.04, "PBEsol": 0.87, "LDA": 0.79, "RPBE": 0.93, "TASK": 1.25}]}, {"quantity": "the electron barrier at the top electrode, with the polarisation pointing away from it, with HSE06's band edges, in eV", "methods_and_checks": ["Each is a shorted, periodic stack at 0 K, relaxed in r²SCAN+rVV10 in VASP from one domain, with interfaces that the learned potential PET-MAD proposed. The other methods are single points on that structure. The electrodes are strained onto the film, by amounts and in cells that can differ between members. An alloy is one ordered arrangement. A stack with an electrode of pure Fe, Co or Ni has collinear spin, and any other has no spin, even if it's magnetic. A barrier is the distance from the Fermi level to the film's band edge, extrapolated to its outermost cations along the straight line of the electrostatic potential at its middle's atoms, whose slope is the field. In a polar (001) fluorite that line is fitted with a tail from each face, which falls to 31% a plane, so its field is the one that the middle would have without the faces' distortions. The values with HSE06's edges are r²SCAN+rVV10's, moved by HSE06's shift of the edge in the film's bulk, so for one bulk their changes are r²SCAN+rVV10's own. These ideal interfaces miss our marks against measured ones, which are rough, oxidised and full of defects. Our 52 barriers with HSE06's edges are a mean of 0.6 eV (28%) off, counting three that we couldn't calculate as wholly wrong, and their changes between electrodes 0.47 eV (94%), with 71% of signs right. In GaN the Fermi level always came out too near the valence band, by up to 1.2 eV. In our own tests, HSE06 in the whole stack differed from its edges alone by a mean of 0.15 eV, and by up to 0.7 (25%). An electrode twice as thick moved two stacks' barriers by up to 0.07 eV (3%), and Quantum ESPRESSO matched VASP's PBEsol barriers to a mean of 0.01 eV (under 1%). Faces of nearly the same energy can have very different barriers, and the search can miss a lower one. Between HfO₂, Hf₀.₅Zr₀.₅O₂ and ZrO₂ on one electrode, beyond the usual shift between those films, 30% of the barriers differed by over 0.25 eV (14% of their mean), and the worst by 2.5 eV, which can reverse the change on switching. So such a difference may come from the face that was found, and not from the film or electrode."], "members": [{"member": "Mo(110)", "note": "Its cell has 79 Å², with an electrode strained by up to 3%. The film is reconstructed at the face that the polarisation points towards, which can move a barrier by several tenths of an eV.", "HSE06's edges on r²SCAN+rVV10's line-up": 3.44}, {"member": "Ti-ended TiN(111)", "note": "Its cell has 79 Å², with an electrode strained by up to 1%. The film is reconstructed at both faces, which can move a barrier by several tenths of an eV. It has doubts on spin.", "HSE06's edges on r²SCAN+rVV10's line-up": 2.26}, {"member": "W(110)", "note": "Its cell has 79 Å², with an electrode strained by up to 2%. The film is reconstructed at both faces, which can move a barrier by several tenths of an eV.", "HSE06's edges on r²SCAN+rVV10's line-up": 3.04}]}, {"quantity": "the electron barrier at the top electrode, with the polarisation pointing away from it, in eV", "methods_and_checks": ["Each is a shorted, periodic stack at 0 K, relaxed in r²SCAN+rVV10 in VASP from one domain, with interfaces that the learned potential PET-MAD proposed. The other methods are single points on that structure. The electrodes are strained onto the film, by amounts and in cells that can differ between members. An alloy is one ordered arrangement. A stack with an electrode of pure Fe, Co or Ni has collinear spin, and any other has no spin, even if it's magnetic. A barrier is the distance from the Fermi level to the film's band edge, extrapolated to its outermost cations along the straight line of the electrostatic potential at its middle's atoms, whose slope is the field. In a polar (001) fluorite that line is fitted with a tail from each face, which falls to 31% a plane, so its field is the one that the middle would have without the faces' distortions. These ideal interfaces miss our marks against measured ones, which are rough, oxidised and full of defects. Our 52 barriers with HSE06's edges are a mean of 0.6 eV (28%) off, counting three that we couldn't calculate as wholly wrong, and their changes between electrodes 0.47 eV (94%), with 71% of signs right. In GaN the Fermi level always came out too near the valence band, by up to 1.2 eV. In our own tests, HSE06 in the whole stack differed from its edges alone by a mean of 0.15 eV, and by up to 0.7 (25%). An electrode twice as thick moved two stacks' barriers by up to 0.07 eV (3%), and Quantum ESPRESSO matched VASP's PBEsol barriers to a mean of 0.01 eV (under 1%). Faces of nearly the same energy can have very different barriers, and the search can miss a lower one. Between HfO₂, Hf₀.₅Zr₀.₅O₂ and ZrO₂ on one electrode, beyond the usual shift between those films, 30% of the barriers differed by over 0.25 eV (14% of their mean), and the worst by 2.5 eV, which can reverse the change on switching. So such a difference may come from the face that was found, and not from the film or electrode."], "members": [{"member": "Mo(110)", "note": "Its cell has 79 Å², with an electrode strained by up to 3%. The film is reconstructed at the face that the polarisation points towards, which can move a barrier by several tenths of an eV.", "r²SCAN+rVV10": 3.02, "PBEsol": 2.66, "LDA": 2.58, "RPBE": 2.76}, {"member": "Ti-ended TiN(111)", "note": "Its cell has 79 Å², with an electrode strained by up to 1%. The film is reconstructed at both faces, which can move a barrier by several tenths of an eV. It has doubts on spin.", "r²SCAN+rVV10": 1.84, "PBEsol": 1.61, "LDA": 1.57, "RPBE": 1.69}, {"member": "W(110)", "note": "Its cell has 79 Å², with an electrode strained by up to 2%. The film is reconstructed at both faces, which can move a barrier by several tenths of an eV.", "r²SCAN+rVV10": 2.61, "PBEsol": 2.28, "LDA": 2.21, "RPBE": 2.37}], "agreement": {"margin": 0.05, "all methods": {"on_each_member's_sign": {"agree": 3, "disagree": 0}, "on_each_pair's_order": {"agree": 3, "disagree": 0}}, "PBEsol against r²SCAN+rVV10": {"on_each_member's_sign": {"agree": 3, "disagree": 0}, "on_each_pair's_order": {"agree": 3, "disagree": 0}, "mean_difference": -0.307, "mean_absolute_difference_as_percent_of_the_mean_size": 12.3, "mean_absolute_difference_in_changes_between_members_as_percent_of_their_mean_size": 11.0}, "LDA against r²SCAN+rVV10": {"on_each_member's_sign": {"agree": 3, "disagree": 0}, "on_each_pair's_order": {"agree": 3, "disagree": 0}, "mean_difference": -0.37, "mean_absolute_difference_as_percent_of_the_mean_size": 14.9, "mean_absolute_difference_in_changes_between_members_as_percent_of_their_mean_size": 14.4}, "RPBE against r²SCAN+rVV10": {"on_each_member's_sign": {"agree": 3, "disagree": 0}, "on_each_pair's_order": {"agree": 3, "disagree": 0}, "mean_difference": -0.217, "mean_absolute_difference_as_percent_of_the_mean_size": 8.7, "mean_absolute_difference_in_changes_between_members_as_percent_of_their_mean_size": 9.3}}}, {"quantity": "the upward polarisation in the film's middle, as a share of the bulk's at the same strain, after relaxing from the upward state", "methods_and_checks": ["Each is a shorted, periodic stack at 0 K, relaxed in r²SCAN+rVV10 in VASP from one domain, with interfaces that the learned potential PET-MAD proposed. The other methods are single points on that structure. The electrodes are strained onto the film, by amounts and in cells that can differ between members. An alloy is one ordered arrangement. A stack with an electrode of pure Fe, Co or Ni has collinear spin, and any other has no spin, even if it's magnetic. The barriers' changes on switching also miss our mark. Eight are a mean of 0.7 eV (130%) from measured ones, which is worse than guessing no change. SrRuO₃'s screening length on BaTiO₃ is 2.1 and 3.4 times two measured ones. An electrode twice as thick moved two stacks' changes by 0.05 eV (14 and 10%). Faces of nearly the same energy can have very different barriers, and the search can miss a lower one. Between HfO₂, Hf₀.₅Zr₀.₅O₂ and ZrO₂ on one electrode, beyond the usual shift between those films, 30% of the barriers differed by over 0.25 eV (14% of their mean), and the worst by 2.5 eV, which can reverse the change on switching. So such a difference may come from the face that was found, and not from the film or electrode."], "members": [{"member": "Mo(110)", "note": "Its cell has 79 Å², with an electrode strained by up to 3%. The film is reconstructed at the face that the polarisation points towards, which can move a barrier by several tenths of an eV.", "r²SCAN+rVV10": 0.89}, {"member": "Ti-ended TiN(111)", "note": "Its cell has 79 Å², with an electrode strained by up to 1%. The film is reconstructed at both faces, which can move a barrier by several tenths of an eV. It has doubts on spin.", "r²SCAN+rVV10": 0.91}, {"member": "W(110)", "note": "Its cell has 79 Å², with an electrode strained by up to 2%. The film is reconstructed at both faces, which can move a barrier by several tenths of an eV.", "r²SCAN+rVV10": 0.91}]}, {"quantity": "the downward polarisation in the film's middle, as a share of the bulk's at the same strain, after relaxing from the downward state", "methods_and_checks": ["Each is a shorted, periodic stack at 0 K, relaxed in r²SCAN+rVV10 in VASP from one domain, with interfaces that the learned potential PET-MAD proposed. The other methods are single points on that structure. The electrodes are strained onto the film, by amounts and in cells that can differ between members. An alloy is one ordered arrangement. A stack with an electrode of pure Fe, Co or Ni has collinear spin, and any other has no spin, even if it's magnetic. The barriers' changes on switching also miss our mark. Eight are a mean of 0.7 eV (130%) from measured ones, which is worse than guessing no change. SrRuO₃'s screening length on BaTiO₃ is 2.1 and 3.4 times two measured ones. An electrode twice as thick moved two stacks' changes by 0.05 eV (14 and 10%). Faces of nearly the same energy can have very different barriers, and the search can miss a lower one. Between HfO₂, Hf₀.₅Zr₀.₅O₂ and ZrO₂ on one electrode, beyond the usual shift between those films, 30% of the barriers differed by over 0.25 eV (14% of their mean), and the worst by 2.5 eV, which can reverse the change on switching. So such a difference may come from the face that was found, and not from the film or electrode."], "members": [{"member": "Mo(110)", "note": "Its cell has 79 Å², with an electrode strained by up to 3%. The film is reconstructed at the face that the polarisation points towards, which can move a barrier by several tenths of an eV.", "r²SCAN+rVV10": 0.67}, {"member": "Ti-ended TiN(111)", "note": "Its cell has 79 Å², with an electrode strained by up to 1%. The film is reconstructed at both faces, which can move a barrier by several tenths of an eV. It has doubts on spin.", "r²SCAN+rVV10": 0.73}, {"member": "W(110)", "note": "Its cell has 79 Å², with an electrode strained by up to 2%. The film is reconstructed at both faces, which can move a barrier by several tenths of an eV.", "r²SCAN+rVV10": 0.91}]}, {"quantity": "the top electrode's electron barrier with the polarisation pointing away from it, less that with it pointing towards it, in eV", "methods_and_checks": ["Each is a shorted, periodic stack at 0 K, relaxed in r²SCAN+rVV10 in VASP from one domain, with interfaces that the learned potential PET-MAD proposed. The other methods are single points on that structure. The electrodes are strained onto the film, by amounts and in cells that can differ between members. An alloy is one ordered arrangement. A stack with an electrode of pure Fe, Co or Ni has collinear spin, and any other has no spin, even if it's magnetic. A barrier is the distance from the Fermi level to the film's band edge, extrapolated to its outermost cations along the straight line of the electrostatic potential at its middle's atoms, whose slope is the field. In a polar (001) fluorite that line is fitted with a tail from each face, which falls to 31% a plane, so its field is the one that the middle would have without the faces' distortions. A cubic electrode on a perovskite starts from one registry in both polarities, and otherwise each polarity has its own lowest interfaces. A change in their bonding can outweigh the imperfect screening, and reverse the sign. The barriers' changes on switching also miss our mark. Eight are a mean of 0.7 eV (130%) from measured ones, which is worse than guessing no change. SrRuO₃'s screening length on BaTiO₃ is 2.1 and 3.4 times two measured ones. An electrode twice as thick moved two stacks' changes by 0.05 eV (14 and 10%). Faces of nearly the same energy can have very different barriers, and the search can miss a lower one. Between HfO₂, Hf₀.₅Zr₀.₅O₂ and ZrO₂ on one electrode, beyond the usual shift between those films, 30% of the barriers differed by over 0.25 eV (14% of their mean), and the worst by 2.5 eV, which can reverse the change on switching. So such a difference may come from the face that was found, and not from the film or electrode."], "members": [{"member": "Mo(110)", "note": "Its cell has 79 Å², with an electrode strained by up to 3%. The film is reconstructed at the face that the polarisation points towards, which can move a barrier by several tenths of an eV.", "r²SCAN+rVV10": 2.15, "PBEsol": 1.94, "LDA": 1.94, "RPBE": 1.99}, {"member": "Ti-ended TiN(111)", "note": "Its cell has 79 Å², with an electrode strained by up to 1%. The film is reconstructed at both faces, which can move a barrier by several tenths of an eV. It has doubts on spin.", "r²SCAN+rVV10": 1.33, "PBEsol": 1.17, "LDA": 1.17, "RPBE": 1.22}, {"member": "W(110)", "note": "Its cell has 79 Å², with an electrode strained by up to 2%. The film is reconstructed at both faces, which can move a barrier by several tenths of an eV.", "r²SCAN+rVV10": 1.58, "PBEsol": 1.41, "LDA": 1.42, "RPBE": 1.44}], "agreement": {"margin": 0.05, "all methods": {"on_each_member's_sign": {"agree": 3, "disagree": 0}, "on_each_pair's_order": {"agree": 3, "disagree": 0}}, "PBEsol against r²SCAN+rVV10": {"on_each_member's_sign": {"agree": 3, "disagree": 0}, "on_each_pair's_order": {"agree": 3, "disagree": 0}, "mean_difference": -0.18, "mean_absolute_difference_as_percent_of_the_mean_size": 10.7, "mean_absolute_difference_in_changes_between_members_as_percent_of_their_mean_size": 6.1}, "LDA against r²SCAN+rVV10": {"on_each_member's_sign": {"agree": 3, "disagree": 0}, "on_each_pair's_order": {"agree": 3, "disagree": 0}, "mean_difference": -0.177, "mean_absolute_difference_as_percent_of_the_mean_size": 10.5, "mean_absolute_difference_in_changes_between_members_as_percent_of_their_mean_size": 6.1}, "RPBE against r²SCAN+rVV10": {"on_each_member's_sign": {"agree": 3, "disagree": 0}, "on_each_pair's_order": {"agree": 3, "disagree": 0}, "mean_difference": -0.137, "mean_absolute_difference_as_percent_of_the_mean_size": 8.1, "mean_absolute_difference_in_changes_between_members_as_percent_of_their_mean_size": 6.1}}}, {"quantity": "the top electrode's effective screening length, in Å", "methods_and_checks": ["Each is a shorted, periodic stack at 0 K, relaxed in r²SCAN+rVV10 in VASP from one domain, with interfaces that the learned potential PET-MAD proposed. The other methods are single points on that structure. The electrodes are strained onto the film, by amounts and in cells that can differ between members. An alloy is one ordered arrangement. A stack with an electrode of pure Fe, Co or Ni has collinear spin, and any other has no spin, even if it's magnetic. A barrier is the distance from the Fermi level to the film's band edge, extrapolated to its outermost cations along the straight line of the electrostatic potential at its middle's atoms, whose slope is the field. In a polar (001) fluorite that line is fitted with a tail from each face, which falls to 31% a plane, so its field is the one that the middle would have without the faces' distortions. The effective screening length is ε₀ times the barrier's change on switching, over the displacement field's. A cubic electrode on a perovskite starts from one registry in both polarities, and otherwise each polarity has its own lowest interfaces. A change in their bonding can outweigh the imperfect screening, and reverse the sign. The barriers' changes on switching also miss our mark. Eight are a mean of 0.7 eV (130%) from measured ones, which is worse than guessing no change. SrRuO₃'s screening length on BaTiO₃ is 2.1 and 3.4 times two measured ones. An electrode twice as thick moved two stacks' changes by 0.05 eV (14 and 10%). Faces of nearly the same energy can have very different barriers, and the search can miss a lower one. Between HfO₂, Hf₀.₅Zr₀.₅O₂ and ZrO₂ on one electrode, beyond the usual shift between those films, 30% of the barriers differed by over 0.25 eV (14% of their mean), and the worst by 2.5 eV, which can reverse the change on switching. So such a difference may come from the face that was found, and not from the film or electrode."], "members": [{"member": "Mo(110)", "note": "Its cell has 79 Å², with an electrode strained by up to 3%. The film is reconstructed at the face that the polarisation points towards, which can move a barrier by several tenths of an eV.", "r²SCAN+rVV10": 0.241}, {"member": "Ti-ended TiN(111)", "note": "Its cell has 79 Å², with an electrode strained by up to 1%. The film is reconstructed at both faces, which can move a barrier by several tenths of an eV. It has doubts on spin.", "r²SCAN+rVV10": 0.137}, {"member": "W(110)", "note": "Its cell has 79 Å², with an electrode strained by up to 2%. The film is reconstructed at both faces, which can move a barrier by several tenths of an eV.", "r²SCAN+rVV10": 0.143}]}, {"quantity": "the built-in voltage, as the top's electron barrier less the bottom's at no displacement field, in V", "methods_and_checks": ["Each is a shorted, periodic stack at 0 K, relaxed in r²SCAN+rVV10 in VASP from one domain, with interfaces that the learned potential PET-MAD proposed. The other methods are single points on that structure. The electrodes are strained onto the film, by amounts and in cells that can differ between members. An alloy is one ordered arrangement. A stack with an electrode of pure Fe, Co or Ni has collinear spin, and any other has no spin, even if it's magnetic. A barrier is the distance from the Fermi level to the film's band edge, extrapolated to its outermost cations along the straight line of the electrostatic potential at its middle's atoms, whose slope is the field. In a polar (001) fluorite that line is fitted with a tail from each face, which falls to 31% a plane, so its field is the one that the middle would have without the faces' distortions. The four built-in voltages that we checked against measurements were a mean of 1.3 V (about 190%) off, and two had the wrong sign. Faces of nearly the same energy can have very different barriers, and the search can miss a lower one. Between HfO₂, Hf₀.₅Zr₀.₅O₂ and ZrO₂ on one electrode, beyond the usual shift between those films, 30% of the barriers differed by over 0.25 eV (14% of their mean), and the worst by 2.5 eV, which can reverse the change on switching. So such a difference may come from the face that was found, and not from the film or electrode."], "members": [{"member": "Mo(110)", "note": "Its cell has 79 Å², with an electrode strained by up to 3%. The film is reconstructed at the face that the polarisation points towards, which can move a barrier by several tenths of an eV.", "r²SCAN+rVV10": 0.72, "PBEsol": 0.67}, {"member": "Ti-ended TiN(111)", "note": "Its cell has 79 Å², with an electrode strained by up to 1%. The film is reconstructed at both faces, which can move a barrier by several tenths of an eV. It has doubts on spin."}, {"member": "W(110)", "note": "Its cell has 79 Å², with an electrode strained by up to 2%. The film is reconstructed at both faces, which can move a barrier by several tenths of an eV."}]}, {"quantity": "the energy polarised upwards less downwards, in J/m²", "methods_and_checks": ["Each is a shorted, periodic stack at 0 K, relaxed in r²SCAN+rVV10 in VASP from one domain, with interfaces that the learned potential PET-MAD proposed. The other methods are single points on that structure. The electrodes are strained onto the film, by amounts and in cells that can differ between members. An alloy is one ordered arrangement. A stack with an electrode of pure Fe, Co or Ni has collinear spin, and any other has no spin, even if it's magnetic. These energies have no measured values to be checked against. Faces of nearly the same energy can have very different barriers, and the search can miss a lower one. Between HfO₂, Hf₀.₅Zr₀.₅O₂ and ZrO₂ on one electrode, beyond the usual shift between those films, 30% of the barriers differed by over 0.25 eV (14% of their mean), and the worst by 2.5 eV, which can reverse the change on switching. So such a difference may come from the face that was found, and not from the film or electrode."], "members": [{"member": "Mo(110)", "note": "Its cell has 79 Å², with an electrode strained by up to 3%. The film is reconstructed at the face that the polarisation points towards, which can move a barrier by several tenths of an eV.", "r²SCAN+rVV10": -0.7, "LDA": -0.77, "RPBE": -0.47}, {"member": "Ti-ended TiN(111)", "note": "Its cell has 79 Å², with an electrode strained by up to 1%. The film is reconstructed at both faces, which can move a barrier by several tenths of an eV. It has doubts on spin.", "r²SCAN+rVV10": -0.61, "PBEsol": -0.53, "LDA": -0.52, "RPBE": -0.53}, {"member": "W(110)", "note": "Its cell has 79 Å², with an electrode strained by up to 2%. The film is reconstructed at both faces, which can move a barrier by several tenths of an eV.", "r²SCAN+rVV10": -0.34, "PBEsol": -0.31, "LDA": -0.37}]}]}